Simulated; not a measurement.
{"formula": "In3IBr2", "space_group": "I4/mmm", "property": "orbital make-up of the electronic states", "method": {"name": "r²SCAN+rVV10, with Löwdin's projections of the states", "program": "our DFT code", "known_error": "In our tests on 61 crystals, our DFT code and VASP agreed within 0.05 eV on a centre and 1 point on a share nine times in ten, but another choice of orbitals often changes a share by 10 to 60% of itself, and typically moves a centre by 0.1 eV, or by 0.3 for an early metal's d and 0.7 for a metal's p."}, "notes": ["Our DFT code projects the states on free atoms' orbitals, made orthogonal by Löwdin's method, and our own script averages over energy, so counts and shares are approximate.", "A shell's centre is the mean energy of the middle 80% of its filled states, over all its element's atoms, and its marks are the means around their 10% and 90% points. Its count includes its share of the bonds, so a formally empty shell has one too.", "Energies are from the valence-band top, and states are counted down to −17 eV. A shell may have gaps between its marks, so its centre is a mean and needn't be a level. Weight in a distant band can pull a mark far out, and the centre too.", "The shares of the highest filled and the lowest empty state are means over any states that are degenerate with them. Those within 0.3 eV can differ, since a flatter band nearby can outweigh that state.", "The rest of the states lies in shells that aren't named, such as most elements' outer s, or in no orbital, as between the atoms.", "These states are calculated without spin–orbit coupling, which would split Br 4p, I 5p and In 5p."], "caution": "The crystal's structure or ground state is in some doubt; see the notes after the results.", "structure": {"cell": {"a": 4.722, "c": 19.942}, "sites": [["In", "2a", 0, 0, 0], ["In", "4e", 0, 0, 0.3282], ["I", "2b", 0, 0, 0.5], ["Br", "4e", 0, 0, 0.1639]], "relaxed_in": "r²SCAN+rVV10", "starting_structure": "a calculated one from the Alexandria database"}, "values": {"filled_shells": {"In 5s": {"electrons_per_atom": 1.9, "centre_eV": -3.62, "lower_mark_eV": -5.7, "upper_mark_eV": -1.1}, "In 5p": {"electrons_per_atom": 0.9, "centre_eV": null, "lower_mark_eV": null, "upper_mark_eV": -1.9}, "I 5p": {"electrons_per_atom": 5.1, "centre_eV": -3.29, "lower_mark_eV": -5.3, "upper_mark_eV": -1.3}, "Br 4p": {"electrons_per_atom": 5.3, "centre_eV": -3.57, "lower_mark_eV": -5.2, "upper_mark_eV": -1.9}}, "shares_within_0.3_eV_of_the_valence_band_top_percent": {"In 5s": 48, "I 5p": 35, "Br 4p": 9, "In 5p": 6, "the rest": 2}, "shares_within_0.3_eV_of_the_conduction_band_bottom_percent": {"In 5p": 82, "Br 4p": 2, "In 5s": 2, "I 5p": 1, "the rest": 14}, "shares_of_the_highest_filled_state_percent": {"In 5s": 50, "I 5p": 37, "Br 4p": 10, "In 5p": 1, "the rest": 1}, "shares_of_the_lowest_empty_state_percent": {"In 5p": 84, "In 5s": 1, "the rest": 15}}, "ground_state": {"method": "r²SCAN+rVV10", "program": "our DFT code", "energy_above_hull_meV_per_atom": 82, "magnetic_order": "none"}, "notes_on_the_results": {"notes": ["Part of In 5p lies far down, among the s bands, which pull its lower mark down to −14.7 eV, and can pull its centre too, which comes out at −4.88 eV, so neither is given as a value.", "The remaining notes are on the crystal's structure and ground state.", "At its size, the gap in r²SCAN+rVV10 is typically 20 to 40% too narrow, by our tests, and can be under half the real one."]}, "run_times": {"this_property": ["Our DFT code, r²SCAN+rVV10 single point with density of states (6 atoms, 6×6×6 k-mesh, 12×12×12 k-mesh for the density of states): 29 s on 16 vCPUs (Intel Xeon)."]}}